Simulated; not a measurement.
{"material": "Zr on InGaAs₂(001)", "family": "semiconductors under one contact", "design": {"semiconductor": "InGaAs2", "face": "(001)", "contact": "Zr"}, "name": "Zr on InGaAs₂(001)", "semiconductor": "InGaAs2", "semiconductor_face": "(001)", "contact": "Zr", "contact_structure": "hcp", "contact_space_group": "P6_3/mmc", "spin": "none, so any magnetic order is left out", "terminating_element": null, "segregated_element": null, "method": "Periodic cells of alternating semiconductor and contact, each with two interfaces and its own orientation of the contact, which takes the strain. The learned potential PET-MAD chose each cell's endings and arrangement. Our DFT code then relaxed all but the semiconductor's middle in r²SCAN (PAW, 480 eV). A barrier joins r²SCAN's Fermi level to the bulk's HSE06 band edges through the electrostatic potential in that middle, with spin–orbit coupling in the valence edge. It and the interface energy are means of the cell's two interfaces. The interface energy is against the bulk semiconductor and the strained contact, whose strain energy is the learned potential's, at the chemical potentials given, which are in the middle of any range that is left free, and against the pure element for any added atoms. That with no reservoir has each cell at the potentials that favour it least, of those that the two crystals allow with the difference between the two mixed elements held as given. A relaxation has settled once its forces are under 0.12 eV/Å and the next step promises under 0.03 eV, or once they are under 0.35 eV/Å and two steps have gained under 0.03 eV.", "check_against_measurements": {"summary": "The calculated electron barriers were compared with 84 published values, for cleanly laid metals and a few silicides on 16 semiconductors, and their difference between two semiconductors under one contact was 0.42 eV off (root mean square), or 0.38 eV without two partly finished cases. Diamond, SiC, GaN and ZnO were then set aside, as their barriers had been 0.6 to 1.2 eV off in separate checks of changing the contact, and on the other eleven it was 0.30 eV off, against 0.58 eV for predicting none, with barriers that were 0.16 eV too low on average, and nearly 0.4 eV on ZnS, ZnTe and CdTe. The difference between two contacts on one III–V crystal was worse than predicting none, and so was that between two nitrides or other such compounds on Si or Ge. On Ge, counting a later comparison, six of the seven contacts that were calculated under 0.35 eV measure 0.49 to 0.60. The ordered alloys, InAs, GaSb, AlSb, AlP, BP, BAs, BeTe, CdSe, the polar faces of CdS, compound contacts on any of these but Si and Ge, hole barriers, interface energies and the effect of changing the face are unchecked.", "properties": {"electron barrier": {"bar": "missed, with an error in a change of 0.42 eV, against a bar of 0.40 and 1.50 for predicting no change, once two partly finished cases are counted", "least_change_taken_as_resolved": "0.45 eV"}}, "failed": {"a barrier's change between two contacts on one III–V crystal": "an error in a change of 0.22 eV, against a bar of 0.40 and 0.17 for predicting no change", "a barrier's change between two nitrides or other such compounds on Si or Ge": "an error in a change of 0.36 eV, against a bar of 0.40 and 0.26 for predicting no change"}}, "notes": ["arsenic's chemical potential is against its layers as r²SCAN relaxed them, which lie much further apart than in grey arsenic", "every interface is clean and at 0 K; the search lets the outer 3 to 4 Å of each crystal mix, which for a reactive metal can take up most or all of the contact, as that may be only 11 Å thick", "the search is short and can miss the lowest arrangement, and the barriers have no image lowering or band bending", "the k-mesh is shifted to leave out the zone's centre, so states at a band's very edge aren't sampled; a negative barrier means that the Fermi level lies in the band, and its size is rough", "VASP supplied the band edges' small steps from the k-mesh to the true extrema, and the spin–orbit shift", "the two mixed elements' chemical potentials differ as the energies of formation of InAs and GaAs do, or as nearly as the contact allows", "InGaAs₂ is an ordered crystal, which stands for the alloy with equal parts"], "caution": "Some of these results are doubtful; see the notes after them.", "electron_barrier_eV": -0.16, "hole_barrier_eV": 0.67, "hse06_band_gap_eV": 0.52, "interface_energy_J_per_m2": -1.53, "interface_energy_with_no_reservoir_J_per_m2": -1.32, "values_are": "means over the cells", "cells_without_a_result": 0, "barrier_standard_error_eV": 0.15, "barrier_standard_error_is": "from the difference between a cell's two interfaces", "chemical_potentials_against_the_elements_eV": {"In": -0.36, "Ga": -0.49, "As": -0.36, "Zr": 0.0}, "cells": [{"contact_face": "(0001)", "contact_strains_percent": [4.5, 0.6], "area_angstrom2": 86.3, "formula": "As45Ga20In19Zr51", "electron_barrier_eV": -0.22, "hole_barrier_eV": 0.74, "interface_energy_J_per_m2": -1.52, "rough_electron_barriers_at_the_semiconductors_upper_and_lower_faces_from_the_field_in_its_middle_eV": [-0.52, 0.08], "depth_of_the_deepest_atom_whose_bonding_differs_from_the_bulks_angstrom": 4.8, "k_mesh": [6, 2, 1], "largest_force_eV_per_angstrom": 0.026, "relaxation_settled": true, "thickest_mixed_layer_angstrom": 4.9, "contact_atoms": 51, "contact_atoms_over_3.6_angstrom_from_the_semiconductors": 18, "structure_from_the_learned_potential": {"lattice_angstrom": [[4.154, 4.154, 0.0], [-12.462, 8.308, 0.0], [2.057, -1.548, 37.472]], "species": ["Zr", "Zr", "Zr", "Zr", "Zr", "Zr", "Zr", "Zr", "Zr", "As", "As", "As", "As", "As", "Zr", "Zr", "Zr", "Zr", "Zr", "In", "Zr", "As", "As", "As", "As", "As", "In", "Zr", "In", "In", "Ga", "Ga", "Ga", "Ga", "Ga", "As", "As", "As", "As", "As", "In", "In", "In", "In", "In", "As", "As", "As", "As", "As", "Ga", "Ga", "Ga", "Ga", "Ga", "As", "As", "As", "As", "As", "In", "In", "In", "In", "In", "As", "As", "As", "As", "As", "Ga", "Ga", "Ga", "Ga", "Ga", "As", "As", "As", "As", "As", "In", "In", "In", "In", "In", "As", "As", "As", "As", "As", "Ga", "Ga", "Ga", "Zr", "Zr", "Ga", "Zr", "Zr", "Zr", "Zr", "Zr", "Zr", "Ga", "As", "As", "As", "As", "As", "Zr", "Zr", "Zr", "Zr", "Zr", "Zr", "Zr", "Zr", "Zr", "Zr", "Zr", "Zr", "Zr", "Zr", "Zr", "Zr", "Zr", "Zr", "Zr", "Zr", "Zr", "Zr", "Zr", "Zr", "Zr", "Zr", "Zr"], "cartesian_positions_angstrom": [[-3.782, 6.1, -14.51], [-5.801, 8.479, -14.571], [0.817, 1.275, -14.834], [-9.291, 7.542, -14.42], [1.881, 4.854, -15.109], [-1.123, 3.978, -14.566], [-4.814, 3.071, -14.747], [-8.461, 10.668, -14.438], [-6.985, 5.248, -13.715], [1.246, 3.199, -13.06], [-2.775, 2.545, -13.176], [-7.464, 8.194, -12.465], [-2.169, 6.747, -12.413], [-11.38, 7.964, -12.542], [-4.831, 7.214, -11.683], [-9.659, 6.192, -11.468], [-0.718, 1.613, -11.857], [0.013, 5.098, -11.508], [-9.573, 9.844, -11.499], [-6.786, 5.156, -10.639], [-3.989, 4.196, -11.482], [-4.932, 8.559, -9.372], [-1.574, 3.591, -10.061], [2.328, 3.908, -10.07], [-9.362, 8.065, -9.408], [-0.606, 6.793, -9.178], [-11.637, 9.783, -9.126], [-2.211, 1.634, -8.361], [-7.584, 10.385, -9.111], [-3.324, 6.166, -9.142], [-8.376, 7.513, -7.143], [-4.269, 4.42, -7.359], [-4.264, 9.168, -7.066], [0.126, -0.397, -7.09], [-0.303, 4.203, -7.746], [-10.3, 8.317, -5.843], [-6.318, 4.176, -5.987], [-6.311, 8.318, -5.948], [2.104, 4.178, -6.01], [-2.17, 4.074, -6.04], [-6.231, 10.385, -4.323], [-2.077, 6.231, -4.323], [-6.231, 6.231, -4.323], [-10.385, 10.385, -4.323], [-2.077, 2.077, -4.323], [-8.308, 6.231, -2.726], [0.0, 6.231, -2.726], [-4.154, 6.231, -2.726], [-8.308, 10.385, -2.726], [0.0, 2.077, -2.726], [-8.308, 8.308, -1.363], [-4.154, 4.154, -1.363], [-4.154, 8.308, -1.363], [0.0, 0.0, -1.363], [0.0, 4.154, -1.363], [-10.385, 8.308, 0.0], [-6.231, 4.154, 0.0], [-6.231, 8.308, 0.0], [2.077, 4.154, 0.0], [-2.077, 4.154, 0.0], [-6.231, 10.385, 1.597], [-2.077, 6.231, 1.597], [-6.231, 6.231, 1.597], [-10.385, 10.385, 1.597], [-2.077, 2.077, 1.597], [-8.308, 6.231, 3.195], [0.0, 6.231, 3.195], [-4.154, 6.231, 3.195], [-8.308, 10.385, 3.195], [0.0, 2.077, 3.195], [-8.308, 8.308, 4.557], [-4.154, 4.154, 4.557], [-4.154, 8.308, 4.557], [0.0, 0.0, 4.557], [0.0, 4.154, 4.557], [-10.38, 8.34, 5.935], [-6.233, 4.117, 5.932], [-6.243, 8.276, 5.928], [2.079, 4.215, 5.965], [-2.072, 4.088, 5.951], [-6.193, 10.385, 7.431], [-6.242, 6.192, 7.492], [-2.088, 6.173, 7.483], [1.913, 2.122, 7.502], [-2.015, 2.091, 7.678], [-8.331, 10.621, 8.987], [-4.193, 6.139, 9.114], [-8.317, 6.116, 9.147], [-0.085, 6.126, 9.23], [0.102, 2.317, 9.42], [-4.104, 8.26, 10.6], [0.214, 0.176, 10.647], [-4.261, 3.956, 10.768], [-6.395, 10.061, 10.797], [-2.368, 6.113, 11.06], [-8.218, 7.848, 11.011], [0.526, 4.416, 11.248], [-9.762, 10.35, 11.28], [-1.98, 3.52, 12.783], [-5.774, 7.715, 12.759], [-6.18, 4.364, 12.979], [-10.722, 8.018, 12.996], [2.774, 4.486, 12.934], [-8.55, 6.046, 13.078], [0.583, 2.319, 13.067], [-0.337, 6.236, 13.088], [-7.849, 9.616, 13.199], [-3.795, 5.888, 13.526], [-9.687, 10.557, 14.948], [0.505, 4.418, 14.988], [-7.695, 7.628, 15.189], [-3.252, 3.499, 15.331], [-1.92, 6.387, 15.482], [-4.144, 8.449, 15.419], [-0.529, 1.252, 15.413], [-6.48, 10.59, 15.569], [-5.425, 5.666, 15.772], [1.508, 5.675, 17.747], [0.946, 2.518, 17.648], [-4.961, 3.649, 18.042], [-1.428, 4.45, 17.791], [-7.558, 5.858, 17.967], [-3.742, 6.635, 18.195], [-9.382, 8.561, 17.538], [-6.188, 8.627, 17.829], [-8.506, 11.646, 17.805], [0.492, 4.189, 20.299], [-0.627, 1.276, 20.169], [-1.595, 6.559, 20.72], [-2.892, 3.592, 20.334], [-4.379, 8.765, 20.551], [-5.366, 5.481, 20.632], [-6.476, 10.916, 19.979], [-7.56, 7.828, 20.422], [-9.956, 9.976, 20.182]]}, "structure_relaxed_in_r2scan": {"lattice_angstrom": [[4.154, 4.154, 0.0], [-12.462, 8.308, 0.0], [2.085, -1.598, 37.353]], "species": ["Zr", "Zr", "Zr", "Zr", "Zr", "Zr", "Zr", "Zr", "Zr", "As", "As", "As", "As", "As", "Zr", "Zr", "Zr", "Zr", "Zr", "In", "Zr", "As", "As", "As", "As", "As", "In", "Zr", "In", "In", "Ga", "Ga", "Ga", "Ga", "Ga", "As", "As", "As", "As", "As", "In", "In", "In", "In", "In", "As", "As", "As", "As", "As", "Ga", "Ga", "Ga", "Ga", "Ga", "As", "As", "As", "As", "As", "In", "In", "In", "In", "In", "As", "As", "As", "As", "As", "Ga", "Ga", "Ga", "Ga", "Ga", "As", "As", "As", "As", "As", "In", "In", "In", "In", "In", "As", "As", "As", "As", "As", "Ga", "Ga", "Ga", "Zr", "Zr", "Ga", "Zr", "Zr", "Zr", "Zr", "Zr", "Zr", "Ga", "As", "As", "As", "As", "As", "Zr", "Zr", "Zr", "Zr", "Zr", "Zr", "Zr", "Zr", "Zr", "Zr", "Zr", "Zr", "Zr", "Zr", "Zr", "Zr", "Zr", "Zr", "Zr", "Zr", "Zr", "Zr", "Zr", "Zr", "Zr", "Zr", "Zr"], "cartesian_positions_angstrom": [[-3.865, 6.176, -14.522], [-5.869, 8.495, -14.618], [0.832, 1.355, -14.709], [-9.345, 7.612, -14.375], [1.846, 4.894, -15.158], [-1.227, 4.021, -14.524], [-4.789, 3.112, -14.842], [-8.538, 10.776, -14.433], [-6.991, 5.248, -13.712], [1.129, 3.313, -12.998], [-2.832, 2.504, -13.171], [-7.472, 8.113, -12.443], [-2.156, 6.706, -12.488], [-11.43, 7.986, -12.45], [-4.83, 7.349, -11.749], [-9.518, 6.351, -11.398], [-0.748, 1.732, -11.759], [-0.024, 5.198, -11.406], [-9.649, 9.887, -11.481], [-6.696, 5.171, -10.68], [-3.93, 4.349, -11.623], [-4.885, 8.701, -9.39], [-1.699, 3.619, -10.029], [2.41, 3.962, -10.011], [-9.447, 8.223, -9.316], [-0.662, 6.993, -9.294], [-11.684, 9.931, -9.037], [-2.414, 1.614, -8.307], [-7.556, 10.416, -9.197], [-3.364, 6.252, -9.19], [-8.365, 7.58, -7.122], [-4.257, 4.508, -7.373], [-4.234, 9.227, -7.051], [0.143, -0.545, -7.06], [-0.346, 4.085, -7.758], [-10.305, 8.327, -5.817], [-6.299, 4.175, -5.986], [-6.269, 8.323, -5.945], [2.171, 4.167, -5.985], [-2.186, 4.06, -6.035], [-6.231, 10.385, -4.323], [-2.077, 6.231, -4.323], [-6.231, 6.231, -4.323], [-10.385, 10.385, -4.323], [-2.077, 2.077, -4.323], [-8.308, 6.231, -2.726], [0.0, 6.231, -2.726], [-4.154, 6.231, -2.726], [-8.308, 10.385, -2.726], [0.0, 2.077, -2.726], [-8.308, 8.308, -1.363], [-4.154, 4.154, -1.363], [-4.154, 8.308, -1.363], [0.0, 0.0, -1.363], [0.0, 4.154, -1.363], [-10.385, 8.308, 0.0], [-6.231, 4.154, 0.0], [-6.231, 8.308, 0.0], [2.077, 4.154, 0.0], [-2.077, 4.154, 0.0], [-6.231, 10.385, 1.597], [-2.077, 6.231, 1.597], [-6.231, 6.231, 1.597], [-10.385, 10.385, 1.597], [-2.077, 2.077, 1.597], [-8.308, 6.231, 3.195], [0.0, 6.231, 3.195], [-4.154, 6.231, 3.195], [-8.308, 10.385, 3.195], [0.0, 2.077, 3.195], [-8.308, 8.308, 4.557], [-4.154, 4.154, 4.557], [-4.154, 8.308, 4.557], [0.0, 0.0, 4.557], [0.0, 4.154, 4.557], [-10.384, 8.328, 5.918], [-6.237, 4.144, 5.922], [-6.239, 8.284, 5.908], [2.079, 4.223, 5.947], [-2.07, 4.112, 5.934], [-6.201, 10.376, 7.45], [-6.269, 6.216, 7.511], [-2.1, 6.203, 7.489], [1.913, 2.118, 7.48], [-1.994, 2.105, 7.662], [-8.362, 10.536, 8.957], [-4.207, 6.097, 9.12], [-8.335, 6.073, 9.162], [-0.045, 6.156, 9.194], [0.088, 2.329, 9.374], [-4.129, 8.219, 10.637], [0.29, 0.184, 10.577], [-4.179, 3.974, 10.783], [-6.468, 9.985, 10.78], [-2.268, 6.151, 10.965], [-8.314, 7.82, 10.972], [0.463, 4.41, 11.219], [-9.742, 10.473, 11.287], [-1.967, 3.569, 12.793], [-5.923, 7.696, 12.765], [-6.227, 4.383, 12.876], [-10.713, 8.048, 12.928], [2.798, 4.573, 12.877], [-8.58, 6.04, 13.055], [0.523, 2.303, 13.072], [-0.338, 6.289, 13.055], [-7.848, 9.664, 13.167], [-3.788, 5.917, 13.417], [-9.695, 10.583, 14.885], [0.466, 4.438, 14.975], [-7.748, 7.669, 15.179], [-3.289, 3.566, 15.245], [-1.923, 6.407, 15.44], [-4.107, 8.469, 15.37], [-0.466, 1.169, 15.489], [-6.394, 10.54, 15.438], [-5.428, 5.762, 15.696], [1.428, 5.785, 17.682], [1.058, 2.689, 17.59], [-4.893, 3.752, 17.873], [-1.426, 4.497, 17.717], [-7.521, 5.959, 17.883], [-3.69, 6.754, 18.106], [-9.535, 8.472, 17.557], [-6.193, 8.72, 17.766], [-8.408, 11.389, 17.798], [0.473, 4.069, 20.244], [-0.582, 1.238, 19.917], [-1.537, 6.491, 20.544], [-2.902, 3.644, 20.217], [-4.351, 8.787, 20.474], [-5.42, 5.399, 20.532], [-6.357, 10.843, 20.093], [-7.49, 7.87, 20.343], [-9.993, 9.868, 20.172]]}}, {"contact_face": "(0001)", "contact_strains_percent": [0.7, -6.0], "area_angstrom2": 103.5, "formula": "As57Ga25In24Zr67", "electron_barrier_eV": -0.09, "hole_barrier_eV": 0.61, "interface_energy_J_per_m2": -1.55, "rough_electron_barriers_at_the_semiconductors_upper_and_lower_faces_from_the_field_in_its_middle_eV": [-0.16, -0.02], "depth_of_the_deepest_atom_whose_bonding_differs_from_the_bulks_angstrom": 4.3, "k_mesh": [4, 2, 1], "largest_force_eV_per_angstrom": 0.072, "relaxation_settled": true, "thickest_mixed_layer_angstrom": 4.5, "contact_atoms": 67, "contact_atoms_over_3.6_angstrom_from_the_semiconductors": 24, "structure_from_the_learned_potential": {"lattice_angstrom": [[4.154, 8.308, 0.0], [-8.308, 8.308, 0.0], [0.287, 5.922, 39.523]], "species": ["Zr", "Zr", "Zr", "Zr", "Zr", "Zr", "Zr", "Zr", "Zr", "Zr", "Zr", "Zr", "As", "As", "As", "As", "As", "As", "Zr", "Zr", "Zr", "Zr", "Zr", "Zr", "Zr", "Zr", "As", "As", "In", "In", "In", "In", "In", "In", "Zr", "As", "As", "As", "As", "As", "As", "Ga", "Ga", "Ga", "Ga", "Ga", "Ga", "As", "As", "As", "As", "As", "As", "In", "In", "In", "In", "In", "In", "As", "As", "As", "As", "As", "As", "Ga", "Ga", "Ga", "Ga", "Ga", "Ga", "As", "As", "As", "As", "As", "As", "In", "In", "In", "In", "In", "In", "As", "As", "As", "As", "As", "As", "Ga", "Ga", "Ga", "Ga", "Ga", "Ga", "As", "As", "As", "As", "As", "As", "In", "In", "In", "In", "In", "In", "As", "As", "As", "As", "Ga", "As", "Ga", "As", "Ga", "Ga", "Ga", "Zr", "Ga", "Ga", "Zr", "Zr", "Zr", "Zr", "Zr", "Zr", "Zr", "Zr", "Zr", "As", "As", "As", "As", "As", "As", "As", "Zr", "Zr", "Zr", "Zr", "Zr", "Zr", "Zr", "Zr", "Zr", "Zr", "Zr", "Zr", "Zr", "Zr", "Zr", "Zr", "Zr", "Zr", "Zr", "Zr", "Zr", "Zr", "Zr", "Zr", "Zr", "Zr", "Zr", "Zr", "Zr", "Zr", "Zr", "Zr", "Zr", "Zr", "Zr", "Zr"], "cartesian_positions_angstrom": [[-0.43, 7.985, -16.022], [1.206, 10.436, -15.516], [-5.619, 10.724, -16.031], [2.481, 7.558, -15.895], [1.028, 5.264, -15.913], [-7.13, 8.134, -16.03], [-4.931, 5.242, -15.865], [-0.197, 2.582, -15.809], [-3.858, 13.285, -15.628], [-1.9, 10.615, -15.572], [-1.998, 5.35, -15.229], [-4.048, 8.131, -15.212], [-4.05, 10.715, -13.884], [0.283, 12.117, -13.662], [-6.3, 6.647, -13.914], [-1.826, 7.88, -13.779], [-0.876, 0.778, -13.725], [1.341, 3.81, -13.607], [-4.985, 14.606, -13.102], [-6.463, 9.398, -13.166], [-0.034, 6.097, -12.856], [0.665, 9.105, -12.755], [-1.301, 3.315, -12.754], [-2.299, 12.484, -12.784], [-3.735, 6.314, -12.584], [-3.868, 9.846, -11.324], [-1.27, 10.542, -11.221], [-4.362, 12.668, -11.141], [-1.58, 7.88, -10.889], [-6.13, 7.05, -10.798], [1.952, 7.058, -10.47], [-1.986, 5.011, -10.29], [-6.594, 10.434, -10.341], [1.83, 10.267, -10.133], [-2.276, 12.341, -9.31], [-4.204, 5.942, -8.839], [-4.04, 14.845, -8.952], [-0.001, 6.257, -8.772], [-4.245, 10.261, -8.699], [-0.164, 2.134, -8.552], [-0.247, 10.461, -8.484], [0.098, 12.434, -7.124], [-4.141, 8.136, -7.39], [-4.276, 12.515, -7.394], [0.065, 0.038, -7.26], [0.044, 4.239, -7.308], [-0.086, 8.302, -7.262], [-2.122, 12.478, -5.969], [-6.173, 8.287, -5.938], [2.089, 4.178, -5.936], [2.068, 8.298, -5.958], [-1.98, 4.178, -5.872], [-2.139, 8.274, -5.925], [-2.077, 10.385, -4.323], [-2.077, 14.54, -4.323], [-6.231, 10.385, -4.323], [2.077, 6.231, -4.323], [2.077, 10.385, -4.323], [-2.077, 6.231, -4.323], [0.0, 10.385, -2.726], [-4.154, 6.231, -2.726], [-4.154, 10.385, -2.726], [-4.154, 14.54, -2.726], [0.0, 2.077, -2.726], [0.0, 6.231, -2.726], [0.0, 12.462, -1.363], [-4.154, 8.308, -1.363], [-4.154, 12.462, -1.363], [0.0, 0.0, -1.363], [0.0, 4.154, -1.363], [0.0, 8.308, -1.363], [-2.077, 12.462, 0.0], [-6.231, 8.308, 0.0], [2.077, 4.154, 0.0], [2.077, 8.308, 0.0], [-2.077, 4.154, 0.0], [-2.077, 8.308, 0.0], [-2.077, 10.385, 1.597], [-2.077, 14.54, 1.597], [-6.231, 10.385, 1.597], [2.077, 6.231, 1.597], [2.077, 10.385, 1.597], [-2.077, 6.231, 1.597], [0.0, 10.385, 3.195], [-4.154, 6.231, 3.195], [-4.154, 10.385, 3.195], [-4.154, 14.54, 3.195], [0.0, 2.077, 3.195], [0.0, 6.231, 3.195], [0.0, 12.462, 4.557], [-4.154, 8.308, 4.557], [-4.154, 12.462, 4.557], [0.0, 0.0, 4.557], [0.0, 4.154, 4.557], [0.0, 8.308, 4.557], [-2.05, 12.403, 5.933], [-6.233, 8.279, 5.879], [2.059, 4.424, 5.968], [2.041, 8.278, 5.992], [-2.076, 4.179, 5.944], [-2.058, 8.228, 5.955], [-6.303, 10.507, 7.188], [-1.467, 6.167, 7.57], [-6.045, 6.209, 7.458], [-2.146, 10.297, 7.521], [1.813, 10.415, 7.516], [1.414, 6.391, 7.811], [-4.396, 10.292, 8.973], [0.055, 1.696, 8.928], [-3.759, 6.164, 9.033], [-3.398, 13.816, 9.523], [-5.006, 8.064, 10.002], [-0.474, 10.276, 9.639], [-1.016, 12.839, 10.209], [1.856, 7.095, 10.491], [-0.034, 3.693, 10.448], [-1.462, 5.637, 10.556], [-3.788, 16.074, 10.387], [2.036, 9.823, 10.558], [-4.11, 11.82, 11.014], [-3.014, 9.374, 11.211], [-6.53, 10.051, 11.26], [-3.537, 6.76, 12.009], [-0.458, 8.026, 11.926], [1.745, 4.998, 12.262], [-2.382, 14.044, 12.38], [-1.116, 11.097, 12.341], [-1.662, 3.755, 12.894], [3.773, 8.341, 12.999], [-4.397, 10.932, 13.598], [1.36, 9.601, 13.242], [-5.971, 8.296, 13.388], [-2.458, 8.917, 13.841], [-0.28, 6.014, 13.693], [0.724, 2.666, 13.674], [-4.175, 4.813, 13.825], [-4.539, 13.877, 13.988], [1.705, 7.26, 15.083], [-2.082, 12.791, 15.563], [-1.426, 7.251, 15.84], [-0.262, 10.18, 15.318], [-4.46, 7.252, 15.258], [-1.196, 1.708, 15.675], [-3.386, 15.509, 15.842], [0.303, 4.433, 15.792], [-6.377, 9.886, 15.806], [-2.827, 4.461, 16.162], [-4.942, 12.572, 16.383], [-3.232, 9.975, 16.361], [-4.058, 6.071, 18.114], [-2.104, 2.761, 18.561], [3.782, 8.535, 18.483], [-2.945, 14.033, 18.612], [-1.096, 11.472, 18.292], [0.579, 8.601, 17.815], [2.138, 5.971, 18.107], [-4.132, 11.157, 19.14], [-2.332, 8.548, 18.807], [-0.875, 5.727, 18.507], [1.032, 3.031, 18.464], [-5.594, 8.594, 18.358], [1.114, 12.89, 20.7], [3.032, 10.227, 21.217], [-3.418, 15.628, 21.351], [-2.047, 12.777, 21.394], [-0.13, 10.08, 20.897], [1.516, 7.478, 20.69], [-5.071, 13.186, 21.069], [-2.939, 9.834, 21.606], [-1.427, 7.104, 21.307], [0.245, 4.467, 21.043], [-6.309, 10.054, 21.225], [-4.579, 7.378, 20.996]]}, "structure_relaxed_in_r2scan": {"lattice_angstrom": [[4.154, 8.308, 0.0], [-8.308, 8.308, 0.0], [0.377, 5.833, 39.504]], "species": ["Zr", "Zr", "Zr", "Zr", "Zr", "Zr", "Zr", "Zr", "Zr", "Zr", "Zr", "Zr", "As", "As", "As", "As", "As", "As", "Zr", "Zr", "Zr", "Zr", "Zr", "Zr", "Zr", "Zr", "As", "As", "In", "In", "In", "In", "In", "In", "Zr", "As", "As", "As", "As", "As", "As", "Ga", "Ga", "Ga", "Ga", "Ga", "Ga", "As", "As", "As", "As", "As", "As", "In", "In", "In", "In", "In", "In", "As", "As", "As", "As", "As", "As", "Ga", "Ga", "Ga", "Ga", "Ga", "Ga", "As", "As", "As", "As", "As", "As", "In", "In", "In", "In", "In", "In", "As", "As", "As", "As", "As", "As", "Ga", "Ga", "Ga", "Ga", "Ga", "Ga", "As", "As", "As", "As", "As", "As", "In", "In", "In", "In", "In", "In", "As", "As", "As", "As", "Ga", "As", "Ga", "As", "Ga", "Ga", "Ga", "Zr", "Ga", "Ga", "Zr", "Zr", "Zr", "Zr", "Zr", "Zr", "Zr", "Zr", "Zr", "As", "As", "As", "As", "As", "As", "As", "Zr", "Zr", "Zr", "Zr", "Zr", "Zr", "Zr", "Zr", "Zr", "Zr", "Zr", "Zr", "Zr", "Zr", "Zr", "Zr", "Zr", "Zr", "Zr", "Zr", "Zr", "Zr", "Zr", "Zr", "Zr", "Zr", "Zr", "Zr", "Zr", "Zr", "Zr", "Zr", "Zr", "Zr", "Zr", "Zr"], "cartesian_positions_angstrom": [[-0.501, 8.016, -15.992], [1.134, 10.457, -15.525], [-5.694, 10.786, -16.106], [2.424, 7.586, -15.878], [0.92, 5.295, -15.84], [-7.147, 8.178, -16.052], [-4.969, 5.316, -15.964], [-0.254, 2.548, -15.87], [-3.914, 13.331, -15.691], [-1.965, 10.666, -15.678], [-2.047, 5.382, -15.249], [-4.091, 8.158, -15.193], [-4.096, 10.701, -13.983], [0.244, 12.204, -13.705], [-6.27, 6.688, -13.992], [-1.895, 7.878, -13.718], [-0.938, 0.826, -13.699], [1.283, 3.768, -13.609], [-4.883, 14.75, -13.104], [-6.556, 9.391, -13.169], [-0.071, 6.124, -12.796], [0.591, 9.065, -12.782], [-1.335, 3.42, -12.83], [-2.35, 12.526, -12.915], [-3.814, 6.334, -12.543], [-3.831, 9.96, -11.408], [-1.246, 10.636, -11.351], [-4.381, 12.687, -11.215], [-1.637, 7.93, -10.803], [-6.448, 7.019, -10.979], [1.985, 7.016, -10.436], [-2.02, 5.018, -10.265], [-6.484, 10.356, -10.274], [1.872, 10.251, -10.184], [-2.168, 12.389, -9.486], [-4.193, 5.929, -8.796], [-4.102, 14.665, -8.812], [-0.002, 6.223, -8.756], [-4.098, 10.34, -8.706], [-0.118, 2.09, -8.569], [-0.199, 10.46, -8.48], [0.135, 12.423, -7.115], [-4.112, 8.157, -7.409], [-4.22, 12.52, -7.311], [0.083, -0.022, -7.25], [0.07, 4.201, -7.313], [-0.08, 8.305, -7.268], [-2.08, 12.471, -5.925], [-6.148, 8.298, -5.933], [2.096, 4.159, -5.914], [2.075, 8.3, -5.954], [-1.945, 4.166, -5.854], [-2.13, 8.275, -5.917], [-2.077, 10.385, -4.323], [-2.077, 14.54, -4.323], [-6.231, 10.385, -4.323], [2.077, 6.231, -4.323], [2.077, 10.385, -4.323], [-2.077, 6.231, -4.323], [0.0, 10.385, -2.726], [-4.154, 6.231, -2.726], [-4.154, 10.385, -2.726], [-4.154, 14.54, -2.726], [0.0, 2.077, -2.726], [0.0, 6.231, -2.726], [0.0, 12.462, -1.363], [-4.154, 8.308, -1.363], [-4.154, 12.462, -1.363], [0.0, 0.0, -1.363], [0.0, 4.154, -1.363], [0.0, 8.308, -1.363], [-2.077, 12.462, 0.0], [-6.231, 8.308, 0.0], [2.077, 4.154, 0.0], [2.077, 8.308, 0.0], [-2.077, 4.154, 0.0], [-2.077, 8.308, 0.0], [-2.077, 10.385, 1.597], [-2.077, 14.54, 1.597], [-6.231, 10.385, 1.597], [2.077, 6.231, 1.597], [2.077, 10.385, 1.597], [-2.077, 6.231, 1.597], [0.0, 10.385, 3.195], [-4.154, 6.231, 3.195], [-4.154, 10.385, 3.195], [-4.154, 14.54, 3.195], [0.0, 2.077, 3.195], [0.0, 6.231, 3.195], [0.0, 12.462, 4.557], [-4.154, 8.308, 4.557], [-4.154, 12.462, 4.557], [0.0, 0.0, 4.557], [0.0, 4.154, 4.557], [0.0, 8.308, 4.557], [-2.049, 12.429, 5.943], [-6.236, 8.279, 5.868], [2.066, 4.437, 5.944], [2.062, 8.304, 5.961], [-2.072, 4.17, 5.921], [-2.061, 8.242, 5.962], [-6.358, 10.516, 7.174], [-1.435, 6.16, 7.553], [-6.018, 6.232, 7.498], [-2.135, 10.322, 7.56], [1.744, 10.425, 7.529], [1.432, 6.424, 7.796], [-4.445, 10.284, 8.961], [0.008, 1.736, 8.898], [-3.733, 6.137, 9.084], [-3.388, 13.776, 9.565], [-5.106, 8.044, 9.96], [-0.624, 10.237, 9.8], [-0.984, 12.83, 10.283], [1.813, 7.069, 10.529], [-0.202, 3.668, 10.497], [-1.412, 5.788, 10.501], [-3.84, 16.035, 10.398], [1.968, 9.796, 10.529], [-4.287, 11.843, 10.982], [-3.08, 9.444, 11.159], [-6.682, 10.05, 11.214], [-3.549, 6.824, 11.957], [-0.484, 8.006, 11.972], [1.666, 4.988, 12.284], [-2.395, 14.034, 12.371], [-1.126, 11.077, 12.454], [-1.729, 3.848, 12.842], [3.713, 8.315, 12.989], [-4.411, 10.925, 13.582], [1.319, 9.673, 13.222], [-6.023, 8.288, 13.336], [-2.447, 8.909, 13.861], [-0.33, 6.022, 13.736], [0.658, 2.653, 13.627], [-4.201, 4.917, 13.768], [-4.558, 13.885, 13.956], [1.696, 7.25, 15.119], [-2.01, 12.796, 15.615], [-1.463, 7.273, 15.893], [-0.244, 10.143, 15.42], [-4.482, 7.319, 15.246], [-1.233, 1.753, 15.614], [-3.377, 15.496, 15.802], [0.33, 4.404, 15.774], [-6.41, 9.879, 15.773], [-2.786, 4.447, 16.025], [-4.923, 12.574, 16.357], [-3.236, 10.024, 16.362], [-3.984, 6.053, 17.995], [-2.111, 2.76, 18.504], [3.844, 8.57, 18.43], [-2.89, 14.065, 18.622], [-1.088, 11.44, 18.355], [0.632, 8.561, 17.824], [2.183, 5.967, 18.067], [-4.13, 11.139, 19.096], [-2.302, 8.557, 18.777], [-0.834, 5.723, 18.472], [1.026, 3.009, 18.428], [-5.606, 8.557, 18.295], [1.081, 12.834, 20.674], [2.992, 10.273, 21.216], [-3.394, 15.517, 21.352], [-2.054, 12.747, 21.416], [-0.076, 10.094, 20.976], [1.545, 7.432, 20.624], [-5.077, 13.163, 21.053], [-2.902, 9.729, 21.533], [-1.422, 7.058, 21.292], [0.23, 4.442, 21.054], [-6.355, 9.982, 21.142], [-4.586, 7.301, 20.899]]}}], "notes_on_the_results": {"notes": ["in cells 1 and 2 the two interfaces together are rich in the semiconductor's anions, as the search could choose among a face's endings and add atoms; a real contact with fewer to draw on could have another barrier", "at electron barriers under 0.17 eV the Fermi level is inside r²SCAN's own conduction band, whose electrons may hold the barrier up", "in all of its cells the two crystals have mixed, so the interface isn't abrupt: the barrier there is that of the mixed layer found, and not of the contact's own crystal and face, and the interface energy includes the heat of that reaction, as far as this thin cell and short search let it go", "the search could add or remove atoms at the chemical potentials given, as if from a reservoir, and the interface energy includes what that gained; had the two crystals been their only source, with pure elements left over or the alloy's proportions shifted, the same cells would give −1.32 J/m², or less if those elements reacted in turn", "in cell 2 the thin contact has sheared, changed its structure or lost its order, as most atoms in its middle have left its crystal's sites, and the interface energy includes what that gained", "along (001) this ordered alloy is a stack of pure planes, and the search tried only three of each face's four endings, so which parent compound's layer meets the contact, and a surplus of up to a plane, may come from that limit or from only a slight preference", "the calculated gap is 0.2 to 0.4 eV narrower than the measured one"]}, "run_times": ["structure search with the learned potential PET-MAD, 2 runs (135 to 173 atoms): 709 to 850 s each on 16 vCPUs (AMD EPYC).", "r²SCAN relaxation in our DFT code (135 atoms): 752 s on 16 vCPUs (AMD EPYC).", "r²SCAN single point in our DFT code (135 atoms): 239 s on 60 vCPUs (AMD EPYC).", "r²SCAN relaxation in our DFT code (173 atoms): 206 s on 60 vCPUs (AMD EPYC).", "r²SCAN single point in our DFT code (173 atoms): 92 s on 60 vCPUs (AMD EPYC)."]}